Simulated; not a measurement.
{"molecule": "CCl4", "what": "The cross section and rate for the ionisation of carbon tetrachloride by electrons, with its polarisability, in the gas", "formula": "CCl4", "about": "Each species is calculated as one molecule in vacuum, in its lowest form found. Molecules are chosen to fill series, and some have never been made.", "series": ["The ions of MCl4, in the gas", "The ions of CCl3X, in the gas", "The ions of CX4, in the gas", "The ions of CH₄₋ₙClₙ, in the gas", "The ions of CF₄₋ₙClₙ, in the gas", "The ions of CClₙ, in the gas", "The ions of CCl₄₋ₙBrₙ, in the gas", "The ions of CCl₄₋ₙIₙ, in the gas"], "method": {"structure": "The lowest form found of the neutral, a singlet, from starts that the learned potential OrbMol-v2 proposed. It was relaxed in ωB97X-D3(BJ), in PySCF.", "cross_section": "The binary-encounter-Bethe (BEB) model of Kim and Rudd (Phys. Rev. A 50, 3954), a formula with no fitted constant, on the binding and kinetic energies of Hartree–Fock orbitals from PySCF 2.15.1. Those are in def2-TZVP. The level with the largest share (94%) of the orbital that ωB97X-D3(BJ)'s ion lacks is moved to ωB97M-V's vertical ionisation energy, as is any that lies above that, and the others keep Hartree–Fock's energies, which are often too deep. The rates depend strongly on those levels, so they're rougher than the peak. It's the total over all the ions that a collision gives, but leaves out excitation followed by autoionisation. Orbitals of like energies are listed together. Atoms beyond Ne have that basis uncontracted, and SBKJC core potentials, after Huo and Kim (Chem. Phys. Lett. 319, 576). Ionisation from those cores is left out.", "on_G₀W₀'s_levels": "The same sum, on ωB97X-D3(BJ)'s orbitals in that basis, with their binding energies from PySCF's G₀W₀ (density-fitted, by analytic continuation), and with no level moved. Each estimates a band of the photoelectron spectrum, without spin–orbit coupling, though beyond about 20 eV a real band often breaks up into satellites. Levels that DFT puts deeper than 40 eV only keep DFT's energies, and are marked so. A level's make-up is Löwdin's, in the free atoms' orbitals.", "dipole_and_polarisability": "ωB97M-V without its VV10 term, in PySCF, with all electrons in x2c-TZVPPall and diffuse functions. The polarisability is the electronic part alone, from the dipole in small static fields."}, "checks_against_measurements": ["On 13 measured peak cross sections of main-group molecules (etchants, CO2 and halides of Si, Ga, Ge and Sn), BEB on Hartree–Fock's levels is off by a mean of 1.54 Å² (20.6%), and it misses the limits that were set beforehand (20% in values, 50% in their differences, and 85% of those with the right sign). Its mean signed error is -9.8%, and its largest is 3.71 Å². Its differences between related molecules are 38% off, and 10 of the 11 that are clearly not zero have the right sign. On those 13, BEB on G₀W₀'s levels is off by 22.7%, and misses the limits too. On 7 more (alcohols, oxides of nitrogen and C2H2), which are too few to judge, the two are off by 12.5% and 20.6%, or 16.1% and 19.5% with a rough value for SiMe4.", "The rates, and the cross sections away from the peak, aren't checked.", "On 240 measured photoelectron bands up to 20 eV, of 50 small closed-shell molecules with no metal (matched in order), G₀W₀ is off by a mean of 0.24 eV (1.6%) and at most 1.0 eV, which passes the limit of 3% that was set beforehand. On 58 measured first bands of closed shells, many with heavy atoms, G₀W₀ is off by a mean of 0.15 eV (1.3%) and at most 0.5 eV, which passes the limit of 3% that was set beforehand. Radicals' aren't checked.", "On 16 measured polarisabilities (of hydrides, halides, three metallocenes and OsO4), ωB97M-V is off by a mean of 0.31 Å³ (3.6%), which passes the limit of 6% that was set beforehand, as do its trends. Its mean signed error is -2.2%, and its largest is 0.93 Å³. Its differences between related molecules are 11% off, and 23 of the 23 that are clearly not zero have the right sign."], "vertical_ionisation_energy_eV": {"ωB97M-V": 11.47, "PBE0-D3(BJ)": 11.09, "r²SCAN-D4": 10.78, "B2GP-PLYP-D3(BJ)": 11.34, "CCSD(T)": 11.59}, "Hartree–Fock_orbitals_[binding_eV,kinetic_eV,electrons]": [[12.5, 26.6, 6, "moved to the ionisation energy"], [13.3, 26.0, 6], [14.5, 22.5, 4], [18.0, 25.5, 6], [22.7, 30.3, 2], [30.7, 16.3, 6], [35.0, 20.5, 2], [312.8, 436.5, 2]], "BEB_cross_section_Å²": {"12 eV": 0.162, "15 eV": 1.57, "20 eV": 4.72, "30 eV": 9.24, "50 eV": 13.0, "70 eV": 13.8, "100 eV": 13.3, "200 eV": 10.4, "500 eV": 6.01, "1000 eV": 3.61}, "its_peak": {"eV": 72, "Å²": 13.8}, "BEB_rate_coefficient_for_Maxwellian_electrons_m³_per_s": {"kT = 2 eV": {"value": 2.1e-16, "with_the_methods'_highest_and_lowest_ionisation_energies": [2e-16, 2.9e-16]}, "kT = 3 eV": {"value": 2.1e-15, "with_the_methods'_highest_and_lowest_ionisation_energies": [2.1e-15, 2.6e-15]}, "kT = 5 eV": {"value": 1.6e-14, "with_the_methods'_highest_and_lowest_ionisation_energies": [1.6e-14, 1.8e-14]}, "kT = 10 eV": {"value": 9.1e-14, "with_the_methods'_highest_and_lowest_ionisation_energies": [9e-14, 9.8e-14]}}, "on_G₀W₀'s_levels": {"G₀W₀_levels_[binding_eV,kinetic_eV,electrons,make-up]": [[11.7, 26.9, 6, "100% Cl 3p"], [12.6, 25.8, 6, "99% Cl 3p"], [13.5, 22.5, 4, "99% Cl 3p"], [16.8, 26.1, 6, "58% Cl 3p, 27% C 2p"], [20.5, 30.7, 2, "44% Cl 3s, 36% Cl 3p"], [25.9, 16.5, 6, "78% Cl 3s, 20% C 2p"], [29.9, 21.4, 2, "52% Cl 3s, 36% C 2s"], [286.3, 436.1, 2, "100% C 1s", "DFT's"]], "BEB_cross_section_Å²": {"12 eV": 0.0781, "15 eV": 1.82, "20 eV": 5.31, "30 eV": 10.3, "50 eV": 14.3, "70 eV": 15.0, "100 eV": 14.5, "200 eV": 11.2, "500 eV": 6.43, "1000 eV": 3.85}, "its_peak": {"eV": 70, "Å²": 15.0}, "BEB_rate_coefficient_for_Maxwellian_electrons_m³_per_s": {"kT = 2 eV": 2.3e-16, "kT = 3 eV": 2.4e-15, "kT = 5 eV": 1.8e-14, "kT = 10 eV": 1e-13}, "agreement": "Its first level, at 11.73 eV, is 2% above ωB97M-V's vertical ionisation energy without its spin–orbit shift. Its peak is 9% above that on Hartree–Fock's levels, and its rate at kT = 3 eV is 11% above theirs."}, "in_ωB97M-V": {"dipole_moment_D": 0.0, "mean_polarisability_Å³": 10.4}, "atoms_in_ωB97X-D3(BJ)_Å": "C 0.000 0.000 0.000; Cl -1.270 -0.089 -1.215; Cl -0.598 0.872 1.408; Cl 1.392 0.846 -0.668; Cl 0.473 -1.628 0.473", "run_times": ["ωB97X-D3(BJ) relaxations of a neutral species, with its vibrations, and its single points in four functionals and with spin–orbit coupling, and its ions at that structure, its Hartree–Fock orbitals and its dipole in small fields, in PySCF (5 atoms): 237 s on 4 vCPUs (AMD EPYC).", "ωB97X-D3(BJ) single points of a neutral and its cation, with the neutral's Hartree–Fock orbitals and G0W0 levels, in PySCF (5 atoms): 54 s on 4 vCPUs (AMD EPYC)."]}